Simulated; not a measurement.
{"series": "Responses to fields and strains: Fluorite oxides with 2 Nd on cation sites and 1 anion vacancy, in a cell of 32 formula units, as a (111) film at 0% strain", "what_changes": "the host", "about": "These values are gathered from the members' own records, and the series may have further members that aren't given here. A pair of members is compared in the methods that have both. The methods disagree on it if two put it in opposite orders, each by more than any stated margin, and it's otherwise too close to tell if one is within that margin. Signs are counted likewise. A percentage is null where the mean size is within the margin. Agreement between methods doesn't show that they're right.", "quantities": [{"quantity": "the polar phase's static permittivity normal to the film", "methods_and_checks": ["DFT, for one domain at 0 K, from structures that the learned potential PET-MAD proposed. Each functional has its own relaxations. Against measurements, the static permittivity of stress-free cells in r²SCAN+rVV10 had errors of −31 to +145% (8 values) in HfO2 and its alloys and −11 to +27% (6 values) in ZrO2 and its alloys."], "members": [{"member": "HfO2", "r²SCAN+rVV10": 21.6, "r²SCAN": 22.3, "PBEsol": 22.9, "LDA": 21.7}, {"member": "ZrO2", "r²SCAN+rVV10": 25.8, "r²SCAN": 26.7, "PBEsol": 27.2, "LDA": 25.6}], "agreement": {"margin": 0.3, "all methods": {"on_each_member's_sign": {"agree": 2, "disagree": 0}, "on_each_pair's_order": {"agree": 1, "disagree": 0}}, "r²SCAN against r²SCAN+rVV10": {"on_each_member's_sign": {"agree": 2, "disagree": 0}, "on_each_pair's_order": {"agree": 1, "disagree": 0}, "mean_difference": 0.8, "mean_absolute_difference_as_percent_of_the_mean_size": 3.4, "mean_absolute_difference_in_changes_between_members_as_percent_of_their_mean_size": 4.8}, "PBEsol against r²SCAN+rVV10": {"on_each_member's_sign": {"agree": 2, "disagree": 0}, "on_each_pair's_order": {"agree": 1, "disagree": 0}, "mean_difference": 1.35, "mean_absolute_difference_as_percent_of_the_mean_size": 5.7, "mean_absolute_difference_in_changes_between_members_as_percent_of_their_mean_size": 2.4}, "LDA against r²SCAN+rVV10": {"on_each_member's_sign": {"agree": 2, "disagree": 0}, "on_each_pair's_order": {"agree": 1, "disagree": 0}, "mean_difference": -0.05, "mean_absolute_difference_as_percent_of_the_mean_size": 0.6, "mean_absolute_difference_in_changes_between_members_as_percent_of_their_mean_size": 7.1}}}, {"quantity": "the polar phase's e33, in C/m²", "methods_and_checks": ["DFT, for one domain at 0 K, from structures that the learned potential PET-MAD proposed. Each functional has its own relaxations. Signs are for an axis along the polarisation, as counted from the fluorite structure. This quantity wasn't checked against measurements in HfO2 or ZrO2."], "members": [{"member": "HfO2", "r²SCAN+rVV10": -1.44, "r²SCAN": -1.32, "PBEsol": -1.36, "LDA": -1.51}, {"member": "ZrO2", "r²SCAN+rVV10": -1.67, "r²SCAN": -1.45, "PBEsol": -1.53, "LDA": -1.8}], "agreement": {"margin": 0.015, "all methods": {"on_each_member's_sign": {"agree": 2, "disagree": 0}, "on_each_pair's_order": {"agree": 1, "disagree": 0}}, "r²SCAN against r²SCAN+rVV10": {"on_each_member's_sign": {"agree": 2, "disagree": 0}, "on_each_pair's_order": {"agree": 1, "disagree": 0}, "mean_difference": 0.17, "mean_absolute_difference_as_percent_of_the_mean_size": 10.9, "mean_absolute_difference_in_changes_between_members_as_percent_of_their_mean_size": 43.5}, "PBEsol against r²SCAN+rVV10": {"on_each_member's_sign": {"agree": 2, "disagree": 0}, "on_each_pair's_order": {"agree": 1, "disagree": 0}, "mean_difference": 0.11, "mean_absolute_difference_as_percent_of_the_mean_size": 7.1, "mean_absolute_difference_in_changes_between_members_as_percent_of_their_mean_size": 26.1}, "LDA against r²SCAN+rVV10": {"on_each_member's_sign": {"agree": 2, "disagree": 0}, "on_each_pair's_order": {"agree": 1, "disagree": 0}, "mean_difference": -0.1, "mean_absolute_difference_as_percent_of_the_mean_size": 6.4, "mean_absolute_difference_in_changes_between_members_as_percent_of_their_mean_size": 26.1}}}, {"quantity": "the polar phase's d33 with its plane clamped, in pm/V", "methods_and_checks": ["DFT, for one domain at 0 K, from structures that the learned potential PET-MAD proposed. Each functional has its own relaxations. Signs are for an axis along the polarisation, as counted from the fluorite structure. This quantity wasn't checked against measurements in HfO2 or ZrO2."], "members": [{"member": "HfO2", "r²SCAN+rVV10": -2.65, "r²SCAN": -2.9, "PBEsol": -2.44, "LDA": -2.05}, {"member": "ZrO2", "r²SCAN+rVV10": -3.03, "r²SCAN": -3.11, "PBEsol": -2.58, "LDA": -2.15}], "agreement": {"margin": 0.05, "all methods": {"on_each_member's_sign": {"agree": 2, "disagree": 0}, "on_each_pair's_order": {"agree": 1, "disagree": 0}}, "r²SCAN against r²SCAN+rVV10": {"on_each_member's_sign": {"agree": 2, "disagree": 0}, "on_each_pair's_order": {"agree": 1, "disagree": 0}, "mean_difference": -0.165, "mean_absolute_difference_as_percent_of_the_mean_size": 5.8, "mean_absolute_difference_in_changes_between_members_as_percent_of_their_mean_size": 44.7}, "PBEsol against r²SCAN+rVV10": {"on_each_member's_sign": {"agree": 2, "disagree": 0}, "on_each_pair's_order": {"agree": 1, "disagree": 0}, "mean_difference": 0.33, "mean_absolute_difference_as_percent_of_the_mean_size": 11.6, "mean_absolute_difference_in_changes_between_members_as_percent_of_their_mean_size": 63.2}, "LDA against r²SCAN+rVV10": {"on_each_member's_sign": {"agree": 2, "disagree": 0}, "on_each_pair's_order": {"agree": 1, "disagree": 0}, "mean_difference": 0.74, "mean_absolute_difference_as_percent_of_the_mean_size": 26.1, "mean_absolute_difference_in_changes_between_members_as_percent_of_their_mean_size": 73.7}}}, {"quantity": "the tetragonal phase's static permittivity normal to the film, with its fourfold axis at about 55° to the film's normal", "methods_and_checks": ["DFT, for one domain at 0 K, from structures that the learned potential PET-MAD proposed. Each functional has its own relaxations. Against measurements, the static permittivity of stress-free cells in r²SCAN+rVV10 had errors of −31 to +145% (8 values) in HfO2 and its alloys and −11 to +27% (6 values) in ZrO2 and its alloys."], "members": [{"member": "HfO2", "note": "In every method the tetragonal cell has distorted with the cell's own period, and only 34 to 50% of the Hf and Zr that could have eight bonds keep them. That can halve its permittivity.", "r²SCAN+rVV10": 35.0, "r²SCAN": 39.2, "PBEsol": 37.3, "LDA": 29.3}, {"member": "ZrO2", "note": "In r²SCAN+rVV10, r²SCAN and PBEsol the tetragonal cell has distorted with the cell's own period, and only 61 to 69% of the Hf and Zr that could have eight bonds keep them. That can halve its permittivity. The other methods are in a less distorted form.", "r²SCAN+rVV10": 45.7, "r²SCAN": 44.3, "PBEsol": 47.4, "LDA": 38.1}], "agreement": {"margin": 0.4, "all methods": {"on_each_member's_sign": {"agree": 2, "disagree": 0}, "on_each_pair's_order": {"agree": 1, "disagree": 0}}, "r²SCAN against r²SCAN+rVV10": {"on_each_member's_sign": {"agree": 2, "disagree": 0}, "on_each_pair's_order": {"agree": 1, "disagree": 0}, "mean_difference": 1.4, "mean_absolute_difference_as_percent_of_the_mean_size": 6.9, "mean_absolute_difference_in_changes_between_members_as_percent_of_their_mean_size": 52.3}, "PBEsol against r²SCAN+rVV10": {"on_each_member's_sign": {"agree": 2, "disagree": 0}, "on_each_pair's_order": {"agree": 1, "disagree": 0}, "mean_difference": 2.0, "mean_absolute_difference_as_percent_of_the_mean_size": 5.0, "mean_absolute_difference_in_changes_between_members_as_percent_of_their_mean_size": 5.6}, "LDA against r²SCAN+rVV10": {"on_each_member's_sign": {"agree": 2, "disagree": 0}, "on_each_pair's_order": {"agree": 1, "disagree": 0}, "mean_difference": -6.65, "mean_absolute_difference_as_percent_of_the_mean_size": 16.5, "mean_absolute_difference_in_changes_between_members_as_percent_of_their_mean_size": 17.8}}}]}